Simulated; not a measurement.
{"formula": "Sc5TiRh6", "space_group": "Cmmm", "property": "electric field gradients and quadrupole couplings", "method": {"name": "r²SCAN", "program": "dft", "known_error": "In our tests on 74 crystals, 83 quadrupole couplings of various elements lay typically 10% from the measured ones, and within 25% four times in five, though small ones can be far off."}, "caution": "Some of these results are doubtful; see the notes after them.", "structure": {"cell": {"a": 4.512, "b": 13.549, "c": 6.383}, "sites": [["Sc", "2a", 0, 0, 0], ["Sc", "4i", 0, 0.3334, 0], ["Sc", "4j", 0, 0.3332, 0.5], ["Ti", "2d", 0, 0, 0.5], ["Rh", "4l", 0, 0.5, 0.2605], ["Rh", "8n", 0, 0.1623, 0.2542]], "relaxed_in": "r²SCAN", "starting_structure": "a calculated one from the Alexandria database"}, "values": {"sites": null}, "ground_state": {"method": "r²SCAN", "program": "dft", "energy_above_hull_meV_per_atom": 13, "magnetic_order": "none"}, "notes_on_the_results": {"notes": ["The gradients are for atoms at rest. Vzz is the tensor's principal value of largest size, in 10²¹ V/m², and η its asymmetry. C_Q is the size of eQVzz/h, for ⁴⁵Sc, which has spin 7/2 and Q = −220 mb (Stone, IAEA, INDC(NDS)-0833, 2021). A site's number counts its element's sites in the structure's order. None is given as a value, since a gradient at Sc didn't settle.", "At Sc1, Vzz = +0.65 along a and η = 0.40, so ⁴⁵Sc has C_Q = 3.43 MHz and its highest NQR line at 0.724 MHz. A coarser mesh of k-points changes it by 7%.", "At Sc2, Vzz = −0.28 along a and η = 0.43, so ⁴⁵Sc has C_Q = 1.48 MHz and its highest NQR line at 0.310 MHz. A coarser mesh of k-points changes it by 16%.", "The gradient at Sc3 didn't settle, since its Vzz of about +0.15 changes by 0.06 on a coarser mesh of k-points.", "Vzz at other sites: Ti +0.17, Rh1 −0.93 (with η = 0.94, so of unsure sign), Rh2 −0.88. Vzz at Ti is unsure, since it changes much with the k-points.", "At another element's site that isn't called unsure, a coarser mesh of k-points may change the gradient by up to a quarter, or by 0.04 × 10²¹ V/m² where it is small."]}, "run_times": {"this_property": ["r²SCAN single point with electric field gradients, 2 runs (12 atoms): 11 s (480 k-points) and 19 s (960 k-points) on 16 vCPUs (AMD EPYC)."]}}